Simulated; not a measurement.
{"formula": "Y2O2Te", "space_group": "I4/mmm", "property": "point defect", "of": {"defect": "O vacancy"}, "method": {"name": "r²SCAN supercell at one k-point, searched from several starting structures in PBEsol, corrected for its size, and set against HSE06's band edges", "program": "VASP 6.6.1, with our DFT code for the band edges and the permittivity, and pydefect 0.10.1 for the correction", "known_error": "Seven anion vacancies' levels were 0.6 eV from measured ones on average; formation energies were 0.5 eV off for Schottky and Frenkel pairs, nearly all in halides, and a like calculation of neutral oxygen vacancies was 0.8 eV off."}, "notes": ["Charges from +2 to 0 were calculated, in a supercell of 60 atoms whose images lie 11.1 Å apart. There, at one mean-value k-point, away from Γ, VASP relaxed six defect structures with PBEsol, and then, with r²SCAN, the best at each charge that the defect held. A relaxation stops, often at its first step in the second functional, once it is predicted to gain under 4 meV more in the first or 8 meV in the second, and that gain is counted. One that runs out of steps may have up to 50 meV left. The size correction (after Kumagai and Oba) uses a static permittivity of 14 to 28 by axis.", "The remaining notes are on the crystal's structure and ground state.", "The gap in r²SCAN is typically 20 to 30% too narrow, by our tests."], "caution": "Some of these results are doubtful; see the notes after them.", "structure": {"cell": {"a": 3.924, "c": 12.464}, "sites": [["Y", "4e", 0, 0, 0.3367], ["O", "4d", 0, 0.5, 0.25], ["Te", "2a", 0, 0, 0]], "relaxed_in": "r²SCAN", "starting_structure": "a calculated one from the Materials Project"}, "values": {"host_band_gap_eV": 1.65, "stable_charges": [2, 1, 0], "further_charges_may_be_stable": true, "transition_levels": [{"charges": "+2/+1", "above_valence_band_eV": 0.52, "below_conduction_band_eV": 1.13}, {"charges": "+1/0", "above_valence_band_eV": 1.4, "below_conduction_band_eV": 0.26}], "formation_energy_with_fermi_level_at_valence_band_top_eV": {"+2": -1.75, "+1": -1.23, "0": 0.17}, "formation_energy_with_fermi_level_in_mid_gap_eV": -0.4, "growth_for_these_energies": {"favours_the_defect": "most", "chemical_potentials_from_elements_at_0_K_eV": {"O": -6.56}, "in_equilibrium_with": ["solid Y₃Te₂ from Alexandria", "solid Y₈Te₃ from the Materials Project"]}, "opposite_growth": {"chemical_potentials_from_elements_at_0_K_eV": {"O": -3.08}, "in_equilibrium_with": ["elemental Te", "solid Y₂O₃ from the Materials Project"], "adds_to_formation_energy_eV": 3.48}, "unpaired_electrons": {"+2": 0, "+1": 1, "0": 0}, "capture_of_a_carrier": {"charge_before": 2, "captures": "electron", "zero_phonon_line_eV": 1.13, "relaxation_energy_eV": 0.78, "mean_phonon_energy_meV": 36, "huang_rhys_factor": 21.4, "classical_barrier_to_nonradiative_capture_eV": 0.04, "emission_peak_if_radiative_eV": null, "emission_width_at_300_K_eV": null}}, "ground_state": {"method": "r²SCAN", "program": "our DFT code", "energy_above_hull_meV_per_atom": 0, "magnetic_order": "none"}, "notes_on_the_results": {"notes": ["Aligned by the mean electrostatic potential, HSE06's valence-band top lies 0.23 eV below r²SCAN's, and its conduction-band bottom 0.01 eV below r²SCAN's, whose gap is 1.43 eV with the supercell's settings. These values leave out spin–orbit coupling, which narrows the ground state's gap by 0.02 eV. Unless it is said below, a deep level stays put while those edges move, so its depth changes by that edge's shift.", "At a charge of +2, its 4 nearest Y (at first 2.24 Å away) move about 0.25 Å outwards. At a charge of +1, with one unpaired electron and 83% of the atoms' spin on four Y, its 4 nearest Y (at first 2.24 Å away) move about 0.1 Å outwards. At a charge of 0, its 4 nearest Y (at first 2.24 Å away) move about 0.05 Å outwards.", "At a charge of +2 the defect can capture an electron from the conduction-band bottom, which frees 1.13 eV. The atoms then move, by 3.0 amu^½ Å in mass-weighted distance, and give 0.78 eV to phonons, so the emission peaks at 0.36 eV. Of that relaxation, 0.24 eV is the correction for the cell's size, mostly for the ions' polarisation beyond it. The motion and its forces are only those within the cell. By the forces that set off that motion, the phonons' mean energy is 36 meV, and so the Huang–Rhys factor is 21. That makes the band 0.39 eV wide at half its height in the cold, and 0.51 eV at 300 K. The two states' parabolas cross 0.04 eV up, which is the classical barrier to capture without light. Any error in HSE06's gap passes into these energies. Stiff modes rule the phonons' mean energy, so the Huang–Rhys factor is a lower bound. By these energies so much of what the capture frees goes to phonons that it would hardly give light, so its peak and width are only for information. In our tests in GaN, this method's emission peaks were 0.15 to 0.9 eV too low.", "No run was made at a negative charge, since the search stops where PBEsol shows no level of the defect's own for more electrons, so such a state isn't ruled out.", "O₂ is taken as no richer than at 1000 K and 1 bar, and all else is at 0 K. With the Fermi level less than 1.23 eV above the valence-band top its energy is below zero, so it would form until it had pushed the Fermi level back."]}, "run_times": {"this_property": ["Our DFT code, r²SCAN single point (5 atoms, 100 k-points): 4 s on 4 vCPUs (AMD EPYC).", "Our DFT code, HSE06 single point with band energies (5 atoms, 147 k-points, bands at 4 k-points): 6.1 min on 16 vCPUs (AMD EPYC).", "Our DFT code, r²SCAN single point with band energies (5 atoms, 243 k-points, bands at 4 k-points): 5 s on 4 vCPUs (AMD EPYC).", "Our DFT code, r²SCAN DFPT Γ-point phonons, permittivity and Born charges with their ground state (5 atoms, 147 k-points, further k-points of its own for the field's response): 34 s on 4 vCPUs (AMD EPYC).", "pydefect, finite-size charge corrections, 8 runs: 2 to 6 s each on 4 vCPUs (AMD EPYC), summing to 30 s.", "Its runs, timed or not, include those on the perfect crystal, and any on an element, but not those behind its hull of competing phases."]}}